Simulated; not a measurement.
{"formula": "V4Ge2N", "space_group": "Pbam", "property": "magnetic ground state among collinear orders", "method": {"name": "r²SCAN", "program": "dft", "known_error": "On metals of V to Ni other than oxides and halides in our tests, it told rightly whether a magnet has a net moment or is an antiferromagnet in 82 of 96, made strong magnets' net moments 14% too large on average, and gave moments to 13 of 22 that have no magnetic order. Its competing phases and elements may have used any of our builds. Put on one zero, their energies agreed within 0.13 meV per atom in nine of ten, but about one magnetic run in fifty ended in another state."}, "notes": ["The moments are spins alone, and a site's is that within a sphere whose radius is about 0.4 of its atom's shortest bond.", "A label such as V1 counts that element's sites, in the structure's order.", "Plain r²SCAN's moments in the antiferromagnetic metals that we tested were about right where the measured ones are large, but 1 to 2 μB too high where those are about 2 μB or less. Plain r²SCAN also gives moments, small or large, to many metals that have no magnetic order."], "caution": "Some of these results are doubtful; see the notes after them.", "values": {"magnetic_order": "antiferromagnetic", "kind_of_order_is_decided_in_this_method": true, "net_moment_μB_per_formula_unit": 0.0, "site_moments_μB": {"V1": [0.59, -0.59]}, "list_of_orders": [{"order": "the ground state's order (spins opposed in all of the V1–V1 pairs at 2.98 Å and all at 4.02 Å)", "energy_meV_per_magnetic_atom": -6.9}, {"order": "spins opposed in all of the V1–V2 pairs at 2.75 Å, none of the V1–V1 pairs at 2.98 Å and none at 4.02 Å", "energy_meV_per_magnetic_atom": 0}, {"order": "no moments", "energy_meV_per_magnetic_atom": 6.2}]}, "structure": {"cell": {"a": 6.532, "b": 9.092, "c": 2.986}, "sites": [["V", "4g", 0.1768, 0.0769, 0], ["V", "4h", 0.1379, 0.8063, 0.5], ["Ge", "4g", 0.0626, 0.3623, 0], ["N", "2b", 0, 0, 0.5]], "relaxed_in": "r²SCAN", "starting_structure": "a calculated one from the Alexandria database"}, "ground_state": {"method": "r²SCAN", "program": "dft", "energy_above_hull_meV_per_atom": 35}, "notes_on_the_results": {"notes": ["By their coarse meshes of k-points, the list's energies can be several meV off.", "Spins are parallel out to 2.70 Å, and opposed in all of the V1–V1 pairs at 2.99 Å and in all at 4.03 Å. The pairs that N bridges at over 140° are V–N–V at 4.03 Å (180°), all opposed.", "This is the lowest state found from 48 collinear starts. The list's distances and energies, per magnetic atom, are from rougher runs with fewer k-points, on the structure relaxed from parallel spins. With the two compared states relaxed and with the full k-points, this state lies 7.4 meV per magnetic atom below the state that parallel spins led to. Some spins of a parallel start turned over by themselves, so there is no relaxed parallel state to compare with. The atoms that count as magnetic here are half of the V."]}}